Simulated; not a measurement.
{"formula": "Na5UO2(HSO4)(SO4)3·H2O", "space_group": "P-1", "property": "relaxed structure and formation energy", "method": {"name": "r²SCAN", "program": "dft", "known_error": "On compounds of Pa to Cm in our tests, with or without rVV10, it missed over 50 measured formation enthalpies by 0.07 to 0.08 eV per atom and 147 volumes by 2.2% on average. Its competing phases and elements may have used any of our builds. Put on one zero, their energies agreed within 0.13 meV per atom in nine of ten, but about one magnetic run in fifty ended in another state."}, "notes": ["DFT took every step of the relaxation. No distortion of lower symmetry was looked for, except any that an order of spins or orbitals brings, so the crystal may be unstable against one.", "The values with spin–orbit coupling rest on a further run, with no atom moved. All the others leave it out. With Pa to Cm we haven't tested the coupling's effect on the formation energy against measurement, and it can differ much between functionals and between programs.", "The hull is built from a list of measured and predicted phases of these elements, in the same method. Most of those were relaxed by a learned potential and then loosely by DFT, which in a few left the potential's cell as it was.", "In our tests the cohesive energies of Th to Cm missed by up to 1 eV per atom.", "A label such as Na1 counts that element's sites, in the structure's order.", "Our list of phases has no other structure of this formula, so none was compared.", "Uranium has no stable isotope, so this crystal is radioactive.", "Where empty 5f levels set the gap, that in r²SCAN can be far narrower than a hybrid functional's, and we haven't tested it against measurement.", "With spin–orbit coupling a gap in r²SCAN is usually too narrow, so it needn't be nearer the real one than the gap without."], "caution": "Some of these results are doubtful; see the notes after them.", "values": {"formation_energy_eV_per_atom": -1.916, "energy_above_hull_meV_per_atom": 0, "cohesive_energy_eV_per_atom": 4.53, "band_gap_eV": 2.2, "gap_is_direct": true, "least_direct_gap_eV": 2.2, "density_g_per_cm3": 3.31, "volume_Å3_per_atom": 12.37, "magnetic_order": "none", "formation_energy_with_spin_orbit_eV_per_atom": -1.919, "band_gap_with_spin_orbit_eV": 1.97, "least_direct_gap_with_spin_orbit_eV": 1.97, "dimensions_of_bonding": 3, "is_polar": false, "nearest_neighbours_Å": {"H–O": 0.97, "S–O": 1.45, "U–O": 1.78, "Na–O": 2.26}, "neighbours": {"Na1": "8 O (4 at 2.37 to 2.43 and 4 at 2.75 to 2.79 Å)", "Na2": "6 O (2 at 2.26, 2 at 2.33 and 2 at 2.71 Å)", "Na3": "8 O at 2.32 to 3.07 Å [1 more O at 3.49 Å]", "Na4 and Na6": "7 O at 2.33 to 2.97 Å [more O from 3.20 Å]", "Na5": "7 O (6 at 2.32 to 2.61 and 1 at 3.02 Å) [2 more O at 3.37 to 3.39 Å]", "U": "7 O (2 at 1.78 and 5 at 2.31 to 2.43 Å, the nearest two 177° apart) [distorted UO₇ pentagonal bipyramid]", "H1": "1 O at 0.98 Å, facing 1 O at 1.75 Å (O–H···O 176°)", "H2": "1 O at 0.97 Å, facing 1 O at 2.05 Å (O–H···O 170°)", "H3": "1 O at 1.03 Å, facing 1 O at 1.51 Å (O–H···O 168°)", "S1, S2, S3 and S4": "4 O at 1.45 to 1.57 Å", "O1": "1 S at 1.46 Å and 4 Na at 2.58 to 2.93 Å", "O2": "2 H at 0.97 and 0.98 Å (107° apart) and 1 Na at 2.44 Å", "O3, O8 and O18": "1 S at 1.45 to 1.46 Å and 2 Na at 2.32 to 2.46 Å", "O4": "1 H at 1.03 Å, 1 S at 1.57 Å and 1 Na at 2.53 Å", "O5": "1 U at 1.78 Å and 2 Na at 2.58 and 2.79 Å", "O6": "1 U at 1.78 Å and 1 Na at 2.45 Å", "O7 and O19": "1 S at 1.46 to 1.48 Å and 2 Na (1 at 2.33 to 2.37 and 1 at 2.71 to 3.02 Å)", "O9, O11 and O12": "1 S at 1.47 to 1.48 Å and 3 Na at 2.26 to 2.61 Å", "O10": "1 S at 1.47 Å and 3 Na (1 at 2.32, 1 at 2.33 and 1 at 2.97 Å)", "O13, O14 and O15": "1 S at 1.49 to 1.52 Å, 1 U at 2.39 to 2.43 Å and 1 Na at 2.43 to 2.66 Å", "O16 and O17": "1 S at 1.49 to 1.50 Å, 1 U at 2.31 to 2.42 Å and 1 Na at 2.75 to 3.07 Å"}, "shortest_distances_of_other_pairs_Å": {"Na–S": 3.01, "Na–Na": 3.28, "Na–U": 3.84}, "lowest_mixture_of_other_formulas": [{"formula": "Na4UO2(SO4)3", "space_group": "C222_1", "share_of_atoms": 0.688, "formation_energy_eV_per_atom": -2.126, "structure_is_from": "OQMD"}, {"formula": "NaHSO4·H2O", "space_group": "Cc", "share_of_atoms": 0.312, "formation_energy_eV_per_atom": -1.448, "structure_is_from": "the Materials Project"}], "energy_above_that_mixture_meV_per_atom": -2}, "measured": ["Measured at 293 K: a = 5.323 Å, b = 11.510 Å, c = 13.556 Å, α = 102.86°, β = 97.41° and γ = 91.46° (Plášil et al., Mineralogical Magazine, 2013; COD 1513209). The relaxed volume is 1.2% smaller. In the measured cell, the relaxed fractional coordinates put every atom but H within 0.13 Å of its measured place, and every H within 0.36 Å. A measured place of H is often rough, above all where it was found with X-rays, which hardly see H and put it too near the atom that it is bonded to.", "Measured: volume 12.53 Å³/atom (293 K, diffraction)."], "structure": {"cell": {"a": 5.285, "b": 11.469, "c": 13.516, "alpha": 102.32, "beta": 97.79, "gamma": 91.48}, "sites": [["Na", "1a", 0, 0, 0], ["Na", "1g", 0, 0.5, 0.5], ["Na", "2i", -0.0011, 0.5044, 0.7534], ["Na", "2i", 0.0509, 0.7877, 0.1776], ["Na", "2i", 0.4193, 0.029, 0.3867], ["Na", "2i", 0.4674, 0.6746, 0.4099], ["U", "2i", 0.4794, 0.2728, 0.0793], ["H", "2i", 0.0278, 0.9226, 0.7544], ["H", "2i", 0.1388, 0.1974, 0.2862], ["H", "2i", 0.0585, 0.8646, 0.5991], ["S", "2i", 0.0453, 0.1739, 0.5652], ["S", "2i", 0.4659, 0.3875, 0.3518], ["S", "2i", 0.4705, 0.6031, 0.1432], ["S", "2i", 0.4863, 0.0267, 0.8623], ["O", "2i", 0.0429, 0.3043, 0.5825], ["O", "2i", 0.0706, 0.1283, 0.3069], ["O", "2i", 0.0694, 0.8742, 0.359], ["O", "2i", 0.1378, 0.8788, 0.5372], ["O", "2i", 0.1674, 0.2349, 0.0083], ["O", "2i", 0.2048, 0.6953, 0.8537], ["O", "2i", 0.2059, 0.0212, 0.8589], ["O", "2i", 0.2526, 0.3766, 0.8302], ["O", "2i", 0.3016, 0.1331, 0.5505], ["O", "2i", 0.2857, 0.5547, 0.6515], ["O", "2i", 0.2916, 0.48, 0.3906], ["O", "2i", 0.3342, 0.6405, 0.2317], ["O", "2i", 0.3422, 0.3286, 0.2435], ["O", "2i", 0.3707, 0.6695, 0.0639], ["O", "2i", 0.3879, 0.8986, 0.0371], ["O", "2i", 0.4002, 0.4732, 0.0991], ["O", "2i", 0.4141, 0.0947, 0.1432], ["O", "2i", 0.4372, 0.924, 0.2207], ["O", "2i", 0.4868, 0.2962, 0.4124]], "relaxed_in": "r²SCAN", "before_relaxation": {"source": "a measured one from the Crystallography Open Database", "space_group": "P-1", "cell": {"a": 5.323, "b": 11.51, "c": 13.556, "alpha": 102.86, "beta": 97.41, "gamma": 91.46}, "sites": [["Na", "1a", 0, 0, 0], ["Na", "1g", 0, 0.5, 0.5], ["Na", "2i", 0.0011, 0.497, 0.7512], ["Na", "2i", 0.0518, 0.7895, 0.1775], ["Na", "2i", 0.4134, 0.0377, 0.3865], ["Na", "2i", 0.4716, 0.6734, 0.4101], ["U", "2i", 0.4845, 0.2737, 0.0786], ["H", "2i", 0.017, 0.912, 0.751], ["H", "2i", 0.078, 0.201, 0.295], ["H", "2i", 0.079, 0.868, 0.585], ["S", "2i", 0.0371, 0.1748, 0.5675], ["S", "2i", 0.463, 0.3869, 0.35], ["S", "2i", 0.4716, 0.6034, 0.1432], ["S", "2i", 0.4897, 0.0246, 0.8626], ["O", "2i", 0.0305, 0.3042, 0.5879], ["O", "2i", 0.0498, 0.1335, 0.308], ["O", "2i", 0.0691, 0.8755, 0.3584], ["O", "2i", 0.1472, 0.8761, 0.5331], ["O", "2i", 0.1732, 0.2401, 0.0115], ["O", "2i", 0.203, 0.6982, 0.8568], ["O", "2i", 0.2126, 0.0214, 0.8616], ["O", "2i", 0.2566, 0.3748, 0.8309], ["O", "2i", 0.2895, 0.1365, 0.5487], ["O", "2i", 0.2901, 0.5562, 0.6505], ["O", "2i", 0.2907, 0.4783, 0.3895], ["O", "2i", 0.336, 0.6431, 0.2311], ["O", "2i", 0.3472, 0.3291, 0.2419], ["O", "2i", 0.3715, 0.6662, 0.0628], ["O", "2i", 0.3824, 0.8965, 0.0396], ["O", "2i", 0.4046, 0.4744, 0.102], ["O", "2i", 0.4137, 0.0956, 0.1403], ["O", "2i", 0.4373, 0.9318, 0.2226], ["O", "2i", 0.4798, 0.2961, 0.4091]]}}, "notes_on_the_results": {"notes": ["Through its 6 to 8 O, each Na shares faces with 0 to 2 Na, edges with 2 to 4 Na, 0 to 2 U and 0 to 2 S, and corners with 0 to 4 Na, 0 to 2 U and 2 to 6 S. Through its 7 O, U shares edges with 2 Na, and corners with 4 Na and 5 S. Through its 4 O, each S shares edges with 1 to 2 Na, and corners with 3 to 8 Na and 0 to 2 U.", "The formation energy is relative to bcc Na, α-U, H₂ molecules, orthorhombic S₈ and O₂ molecules.", "The relaxed crystal is itself among the listed phases, one from the Materials Project, and the Materials Project or the COD lists a sample in its space group.", "No moments survive from a start with parallel spins.", "The band gap is direct, at the zone-boundary point k = (0, 0, 0.5). The valence bands are as high at the zone-boundary point k = (0, 0.5, −0.5), to within 0.01 eV. The conduction bands are as low at Γ, to within 0.01 eV. Here k is in the reciprocal axes of the conventional cell.", "Its band edges weren't searched for again with spin–orbit coupling, so its gap with that may be too wide."]}, "run_times": {"relaxation_and_ground_state": ["The learned potential PET-OMat, first guess at the structure, which DFT may not use (64 atoms): 24 s on 4 vCPUs (Intel Xeon).", "r²SCAN single point, 5 runs (64 atoms): from 12 s (12 k-points) to 37 s (63 k-points) on 16 vCPUs (AMD EPYC), summing to 2.3 min.", "r²SCAN relaxation, 3 runs (64 atoms): from 2.3 min (16 k-points, 6 steps) to 6.5 min (16 k-points, 14 steps) on 16 vCPUs (AMD EPYC), summing to 11 min.", "r²SCAN single point with band energies, 2 runs (64 atoms, 16 k-points): 49 s (bands at 86 k-points) and 99 s (bands at 55 k-points) on 16 vCPUs (AMD EPYC).", "r²SCAN+SOC single point with band energies (64 atoms, 12 k-points, bands at 11 k-points): 53 s on 16 vCPUs (AMD EPYC).", "Together these used 4.5 vCPU-hours."]}}